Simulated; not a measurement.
{"formula": "NaInW2O8", "space_group": "P2/c", "property": "electronic permittivity and Born charges", "method": {"name": "HSE06 perturbation theory, with the ions held, on the structure from r²SCAN", "program": "dft", "known_error": "In our tests of HSE06 on 19 crystals without moments, the electronic permittivity was typically 2% from the measured one, and at worst 35% too low."}, "notes": ["The indices and the reflectance, at normal incidence, hold well below the gap and above the vibrations, and the polarisability is by Clausius and Mossotti's relation. A single permittivity is a mean over directions, and the single index and the reflectance follow from the mean electronic permittivity. The principal indices are listed lowest first, and the birefringence is their spread.", "Tensors have x along a and y in the plane of a and b, and a Born tensor is that of the atom at its site's listed position, with a row for each direction of the field. An element's sites are numbered in the structure's order.", "The structure's stability wasn't tested in HSE06.", "The values leave out spin–orbit coupling.", "The remaining notes are on the crystal's structure and ground state.", "In a wide-gap oxide of Ti, V, Nb, Ta, Mo or W, the gap in r²SCAN is typically 0 to 15% below the measured edge of absorption, by our tests."], "structure": {"cell": {"a": 10.077, "b": 5.835, "c": 5.037, "beta": 90.96}, "sites": [["Na", "2e", 0, 0.1829, 0.25], ["In", "2f", 0.5, 0.1859, 0.25], ["W", "4g", 0.2545, 0.3213, 0.7529], ["O", "4g", 0.1405, 0.1298, 0.621], ["O", "4g", 0.1652, 0.4063, 0.059], ["O", "4g", 0.3663, 0.3949, 0.4506], ["O", "4g", 0.3823, 0.1237, 0.8959]], "relaxed_in": "r²SCAN", "starting_structure": "a measured one from the Crystallography Open Database"}, "values": {"electronic_permittivity": 3.81, "refractive_index": 1.95, "principal_refractive_indices": [1.844, 1.951, 2.052], "birefringence": 0.209, "reflectance_below_the_gap": 0.104, "electronic_polarisability_Å3_per_formula_unit": 17.1, "electronic_permittivity_tensor": [[3.4, 0, 0.03], [0, 3.81, 0], [0.03, 0, 4.21]], "born_charges_e": [{"site": "Na", "mean": 1.42, "tensor": [[1.95, 0, 0.06], [0, 1.2, 0], [0.03, 0, 1.12]]}, {"site": "In", "mean": 3.62, "tensor": [[3.31, 0, 0.02], [0, 3.8, 0], [-0.03, 0, 3.74]]}, {"site": "W", "mean": 5.63, "tensor": [[4.3, -0.14, 0.1], [-0.95, 5.64, 0.15], [0.28, -0.73, 6.96]]}, {"site": "O1", "mean": -1.62, "tensor": [[-1.83, -0.84, -0.55], [-0.93, -1.82, -0.53], [-0.66, -0.37, -1.21]]}, {"site": "O2", "mean": -2.16, "tensor": [[-1.37, -0.1, 0.44], [-0.04, -1.91, -1.16], [0.55, -1.39, -3.22]]}, {"site": "O3", "mean": -2.15, "tensor": [[-1.67, 0.31, 0.63], [0.44, -1.82, 0.36], [0.83, 0.67, -2.96]]}, {"site": "O4", "mean": -2.21, "tensor": [[-2.06, 0.99, -0.66], [1.55, -2.59, 0.65], [-0.99, 0.56, -1.99]]}]}, "ground_state": {"method": "r²SCAN", "program": "dft", "energy_above_hull_meV_per_atom": 0, "magnetic_order": "none"}, "run_times": {"this_property": ["HSE06 single point (24 atoms, 8 k-points): 13 s on 16 vCPUs (AMD EPYC).", "HSE06 DFPT permittivity and Born charges with their ground state (24 atoms, 8 k-points, further k-points of its own for the field's response): 71 s on 16 vCPUs (AMD EPYC).", "Together these used 22 vCPU-minutes."]}}